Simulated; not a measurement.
{"formula": "Cs2LiCeI6", "space_group": "Fm-3m", "property": "orbital make-up of the electronic states", "method": {"name": "r²SCAN+U (U = 1 eV on Ce), with Löwdin's projections of the states", "program": "dft", "known_error": "We haven't tested it with a U on an f shell, and without a U another choice of orbitals often changes a share by 10 to 60% of itself, and typically moves a centre by 0.1 eV, or by 0.3 for an early metal's d and 0.7 for a metal's p."}, "notes": ["The DFT code projects the states on free atoms' orbitals, made orthogonal by Löwdin's method, and our own script averages over energy, so counts and shares are approximate.", "A shell's centre is the mean energy of the middle 80% of its filled states, over all its element's atoms, and its marks are the means around their 10% and 90% points. Its count includes its share of the bonds, so a formally empty shell has one too.", "Energies are from the valence-band top, and states are counted down to −12 eV, or −17 for Cs 5p, Ce 5d and I 5p. A shell may have gaps between its marks, so its centre is a mean and needn't be a level. Weight in a distant band can pull a mark far out, and the centre too.", "The U lowers the filled states of the shell that it acts on and raises the empty ones, so these figures depend on its size.", "The shares of the highest filled and the lowest empty state are means over any states that are degenerate with them. Those within 0.3 eV can differ, since a flatter band nearby can outweigh that state.", "The rest of the states lies in shells that aren't named, such as most elements' outer s, or in no orbital, as between the atoms. Most metals' empty p shells aren't projected on, so their neighbours' counts and shares take in part of that weight.", "The empty d shell of Cs isn't projected on, so the other atoms' shares take in part of that weight.", "The d shell of Ce is wide enough to take in part of the neighbours' states, so its weight in the filled states can be too high.", "These states are calculated without spin–orbit coupling, which would split Ce 4f, Cs 5p and I 5p.", "The remaining notes are on the crystal's structure and ground state.", "In our tests on UO₂, CeO₂ and CeF₃, the gap in r²SCAN+U was about 1 to 3 eV too narrow (against the measured gaps in Chen and Kaltsoyannis, J. Phys. Chem. C 126, 11426, 2022; Lukens et al., Chemical Science, 2023; and Itoh et al., Journal of Luminescence, 2009).", "r²SCAN+U can choose the wrong magnetic order, or give one to a crystal that really has none."], "caution": "The crystal's structure or ground state is in some doubt; see the notes after the results.", "structure": {"cell": {"a": 12.201}, "sites": [["Cs", "8c", 0.25, 0.25, 0.25], ["Li", "4a", 0, 0, 0], ["Ce", "4b", 0.5, 0.5, 0.5], ["I", "24e", 0.2443, 0, 0]], "relaxed_in": "r²SCAN+U (U = 1 eV on Ce)", "starting_structure": "a calculated one from the Materials Project"}, "values": {"filled_shells": {"Cs 5p": {"electrons_per_atom": 6.0, "centre_eV": -8.0, "lower_mark_eV": -8.0, "upper_mark_eV": -7.9}, "Ce 5d": {"electrons_per_atom": 1.8, "centre_eV": null, "lower_mark_eV": null, "upper_mark_eV": -1.4}, "Ce 4f": {"electrons_per_atom": 1.2, "centre_eV": -0.1, "lower_mark_eV": -1.1, "upper_mark_eV": 0.0}, "I 5p": {"electrons_per_atom": 5.5, "centre_eV": -1.59, "lower_mark_eV": -2.6, "upper_mark_eV": -0.8}}, "shares_within_0.3_eV_of_the_valence_band_top_percent": {"Ce 4f": 100}, "shares_within_0.3_eV_of_the_conduction_band_bottom_percent": {"Ce 4f": 95, "I 5p": 3, "the rest": 1}, "shares_of_the_highest_filled_state_percent": {"Ce 4f": 100}, "shares_of_the_lowest_empty_state_percent": {"Ce 4f": 97, "I 5p": 1, "the rest": 2}, "other_spins_edge_below_the_valence_band_top_eV": 0.44, "other_spins_edge_above_the_conduction_band_bottom_eV": 0.91, "top_and_bottom_have_opposite_spins": false}, "ground_state": {"method": "r²SCAN+U", "program": "dft", "energy_above_hull_meV_per_atom": 8, "magnetic_order": "ferromagnetic", "kind_of_order_is_decided_in_this_method": false}, "notes_on_the_results": {"notes": ["Part of Ce 5d lies far down, among the s bands, which pull its lower mark down to −10.5 eV, and can pull its centre too, which comes out at −2.82 eV, so neither is given as a value.", "The highest energy at which Cs 5p holds most of the states is −7.93 eV, and the next band begins 4.45 eV above that.", "The remaining notes are on the crystal's structure and ground state.", "The competing phase LiI in space group P6_3mc has its ions in tetrahedra, and isn't the usual form, which is rock salt.", "The magnetic order is undecided, since the lowest states are too close to rank with confidence. The spins lie 8.6 Å or more apart and hardly couple, so they would be paramagnetic at all but the lowest temperatures.", "The electrons with a U may settle in several states, and this is the lowest that a search found in this cell."]}, "run_times": {"this_property": ["r²SCAN+U single point with density of states (10 atoms, 4×4×4 k-mesh, 8×8×8 k-mesh for the density of states, spin-polarised): 43 s on 16 vCPUs (Intel Xeon)."]}}